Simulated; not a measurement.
{"material": "amorphous Ge₃₅Sb₇Se₅₈", "family": "selector and phase-change alloys", "design": {"base": "Se", "second": "Ge", "second_percent": 35, "third": "Sb", "third_percent": 7, "fourth": null, "fourth_percent": 0}, "nominal_atomic_percent": {"Ge": 35.0, "Sb": 7.0, "Se": 58.0}, "method": "One cell of this glass, which learned potentials quenched from the melt and DFT then relaxed. One cell's values scatter about the glass's. The melts were cooled under a load, which was chosen to bring six trial glasses near their measured densities. So fast a quench leaves more disorder than a real glass has, and the composition may really crystallise or unmix. VASP then calculated the cells in r²SCAN+rVV10 at one k-point, without spin. A cell counts as relaxed if no force is over 0.15 eV/Å. A learned potential proposes how the ions follow a strain or a field, and directions in which it slides are pinned. That can leave one cell's modulus a fifth too high. The moduli are Voigt's averages, an upper bound. Neighbours are counted within 0.4 Å of the sum of their covalent radii but not across four-membered rings, and their means are over the atoms. The mean bond length averages each kind of bond's median. The formation energy is from the elements' crystals and molecules, whose runs had their own cutoff and k-meshes, with no correction. The electrons' responses are plain r²SCAN's. The spectrum is of independent electrons on a finer mesh, with the empty bands raised by HSE06's shift. Tauc's line is fitted where α is 100,000 to 400,000 per cm. The index is at 1550 nm, from that spectrum alone. The index leaves out the defects' absorption, below the Tauc gap or under 0.25 eV in r²SCAN. A nearly gapless cell's index can be a fifth from the others'.", "check_against_measurements": {"summary": "Against measurements on chalcogenide films and glasses, this method's mean error, and its root-mean-square error in a change, were: density 3% low and 4% (32 cases, and 1 with no value); Young's modulus 14% low and 20% (32 cases); index 7% high and 11% (18 cases); dielectric constant κ 4% high and 24% (8 cases, and 2 with no value); Tauc gap 22% low and 29% (27 cases). Over amorphous materials of all sorts, they were 1% high and 2% for 50 bond lengths, and 1% high and 13% for 53 coordination numbers. Between like materials the Tauc gap did no better than predicting no change. There were too few cases to judge dielectric constant κ. No formation energy or thermal conductivity was compared.", "properties": {"density": {"bar": "met", "least_change_taken_as_resolved": "10%"}, "Young's modulus": {"bar": "missed, with an error in a change of 20%, against a bar of 13% and 44% for predicting no change", "least_change_taken_as_resolved": "22%"}, "refractive index": {"bar": "missed, with an error in a change of 11%, against a bar of 3.5% and 22% for predicting no change", "least_change_taken_as_resolved": "13%"}, "mean bond length": {"bar": "missed, with an error in a change of 2.7% among films, against a bar of 2% and 22% for predicting no change", "least_change_taken_as_resolved": "4%"}, "mean coordination number": {"bar": "missed, with an error in a change of 13% (15% among films), against a bar of 10% and 69% for predicting no change", "least_change_taken_as_resolved": "17%"}}, "failed": {"Tauc gap, between like materials": "an error in a change of 29%, against a bar of 9% and 24% for predicting no change"}}, "atoms_in_the_cell": {"Ge": 35, "Sb": 6, "Se": 58}, "density_g_per_cm3": 4.585, "youngs_modulus_gpa": 21.73, "mean_coordination": 2.707, "mean_bond_length_angstrom": 2.46, "formation_energy_ev_per_atom": -0.176, "static_dielectric_constant": 15.248, "refractive_index": 2.927, "tauc_gap_ev": 1.443, "bulk_modulus_gpa": 15.745, "shear_modulus_gpa": 8.555, "electronic_dielectric_constant": 8.127, "hse06_gap_between_levels_at_gamma_ev": 1.622, "failures": [], "structure_from_the_learned_potential": {"cubic_cell_side_angstrom": 14.131, "positions_angstrom": {"Ge": [[9.253, 4.182, 5.159], [12.572, 11.733, 0.313], [2.485, 1.077, 5.621], [13.863, 10.414, 9.127], [0.864, 2.24, 11.088], [9.196, 13.233, 14.104], [11.015, 1.841, 6.92], [8.569, 11.32, 4.717], [7.712, 5.579, 11.488], [1.275, 8.26, 7.81], [12.195, 11.122, 6.983], [13.483, 4.266, 13.956], [7.089, 6.284, 3.401], [8.005, 11.045, 0.789], [12.303, 13.745, 9.005], [8.633, 6.53, 8.248], [10.088, 10.023, 1.975], [6.161, 6.289, 5.739], [13.272, 7.974, 1.151], [9.114, 13.222, 7.146], [7.375, 2.477, 12.478], [12.155, 7.166, 8.976], [5.186, 2.906, 4.759], [5.383, 14.046, 6.814], [1.842, 10.904, 0.452], [2.697, 7.691, 5.728], [14.006, 3.103, 2.85], [5.052, 0.054, 13.48], [1.652, 13.011, 13.2], [8.052, 13.707, 10.411], [1.564, 13.197, 10.621], [2.591, 9.267, 2.998], [10.898, 7.085, 12.042], [6.974, 5.894, 0.392], [5.765, 11.202, 11.413]], "Sb": [[2.945, 4.543, 9.483], [14.026, 1.92, 5.996], [3.787, 9.981, 9.059], [4.746, 13.821, 2.974], [12.163, 7.785, 5.396], [9.748, 2.557, 1.561]], "Se": [[5.606, 5.766, 12.629], [7.833, 3.617, 10.255], [9.487, 9.201, 4.249], [10.702, 11.571, 13.052], [12.826, 2.763, 12.348], [10.26, 12.432, 9.09], [6.98, 11.641, 2.992], [6.335, 0.9, 1.131], [11.855, 1.858, 9.284], [10.607, 0.149, 1.651], [7.398, 11.599, 6.785], [6.839, 7.988, 7.168], [1.31, 3.737, 1.074], [3.31, 12.976, 5.759], [8.359, 7.64, 10.543], [0.686, 3.449, 8.874], [6.489, 0.669, 4.628], [3.909, 5.594, 5.894], [10.826, 8.01, 0.944], [11.383, 5.371, 10.199], [4.978, 11.813, 13.576], [10.564, 8.294, 7.53], [13.742, 6.474, 7.266], [13.441, 6.499, 13.203], [9.109, 5.337, 13.465], [12.856, 8.697, 10.587], [9.538, 2.099, 4.073], [10.414, 12.83, 5.173], [6.879, 7.903, 1.66], [8.065, 11.362, 11.319], [1.544, 11.385, 2.776], [5.012, 8.998, 11.088], [13.246, 12.545, 10.803], [2.466, 3.897, 11.945], [13.651, 13.175, 7.117], [13.786, 13.738, 0.209], [13.57, 9.918, 5.38], [3.131, 1.804, 3.398], [1.734, 10.563, 10.584], [12.007, 4.138, 1.835], [1.341, 7.377, 3.746], [9.452, 5.969, 3.651], [12.093, 11.226, 2.558], [9.347, 0.755, 12.267], [5.682, 0.946, 11.4], [4.77, 12.39, 9.613], [13.917, 9.903, 13.626], [7.182, 4.204, 6.429], [6.361, 4.375, 2.137], [2.299, 7.108, 9.7], [2.888, 0.657, 0.048], [4.208, 9.303, 4.743], [3.252, 8.976, 0.731], [13.554, 0.922, 3.582], [0.534, 4.214, 4.799], [10.909, 4.309, 6.794], [4.107, 2.247, 6.986], [8.508, 1.308, 7.484]]}}, "structure_relaxed_by_dft": {"cubic_cell_side_angstrom": 14.169, "positions_angstrom": {"Ge": [[9.233, 4.204, 5.242], [12.575, 11.807, 0.279], [2.526, 0.994, 5.701], [13.856, 10.478, 9.165], [0.786, 2.344, 11.172], [9.21, 13.271, 14.146], [11.084, 1.891, 6.98], [8.59, 11.372, 4.773], [7.92, 5.569, 11.408], [1.249, 8.318, 7.751], [12.165, 11.15, 6.975], [13.385, 4.298, 14.124], [7.097, 6.323, 3.385], [8.009, 11.052, 0.796], [12.332, 13.804, 9.054], [8.621, 6.613, 8.049], [10.082, 10.059, 2.018], [6.106, 6.349, 5.673], [13.323, 8.191, 1.244], [9.157, 13.306, 7.188], [7.465, 2.466, 12.5], [12.167, 7.163, 9.001], [5.226, 2.797, 4.679], [5.413, 14.057, 6.889], [1.839, 10.917, 0.318], [2.613, 7.645, 5.66], [14.023, 3.059, 2.944], [5.046, 0.06, 13.541], [1.646, 13.075, 13.166], [7.998, 13.746, 10.436], [1.617, 13.204, 10.57], [2.491, 9.229, 2.889], [11.175, 7.132, 12.16], [7.157, 5.908, 0.331], [5.747, 11.214, 11.428]], "Sb": [[3.034, 4.606, 9.58], [14.116, 1.873, 6.122], [3.791, 9.912, 9.06], [4.749, 13.732, 2.975], [12.221, 7.813, 5.409], [9.754, 2.631, 1.633]], "Se": [[5.819, 5.794, 12.579], [7.961, 3.543, 10.257], [9.519, 9.267, 4.305], [10.717, 11.62, 13.06], [12.648, 2.934, 12.436], [10.281, 12.501, 9.153], [6.995, 11.599, 3.018], [6.299, 0.883, 1.198], [11.905, 1.881, 9.366], [10.658, 0.238, 1.612], [7.453, 11.641, 6.866], [6.797, 8.091, 7.059], [1.215, 3.631, 1.086], [3.35, 12.918, 5.858], [8.466, 7.613, 10.377], [0.789, 3.503, 8.905], [6.506, 0.543, 4.642], [3.881, 5.598, 5.905], [10.87, 8.018, 1.072], [11.628, 5.365, 10.362], [4.93, 11.851, 13.578], [10.628, 8.37, 7.531], [13.758, 6.49, 7.277], [13.521, 6.563, 13.401], [9.282, 5.329, 13.426], [12.976, 8.673, 10.595], [9.513, 2.13, 4.134], [10.45, 12.882, 5.217], [7.007, 7.931, 1.615], [8.053, 11.418, 11.421], [1.531, 11.394, 2.648], [4.999, 8.992, 11.13], [13.317, 12.606, 10.847], [2.467, 3.979, 12.012], [13.642, 13.208, 7.141], [13.856, 13.785, 0.215], [13.619, 9.968, 5.411], [3.108, 1.669, 3.438], [1.744, 10.618, 10.577], [12.021, 4.2, 2.007], [1.202, 7.358, 3.692], [9.451, 6.008, 3.756], [12.101, 11.302, 2.529], [9.373, 0.708, 12.247], [5.704, 0.943, 11.457], [4.77, 12.356, 9.604], [13.894, 9.988, 13.567], [7.111, 4.263, 6.405], [6.43, 4.422, 2.077], [2.289, 7.18, 9.664], [2.874, 0.642, 0.081], [4.119, 9.234, 4.639], [3.135, 8.898, 0.619], [13.525, 0.899, 3.718], [0.57, 4.157, 4.879], [10.866, 4.351, 6.918], [4.179, 2.254, 6.962], [8.57, 1.365, 7.514]]}}, "run_times": ["melt and quench on a learned NEP in LAMMPS, and an anneal on PET-MAD-S 1.6, 6 runs (96 to 101 atoms): 908 to 1,240 s each on 4 vCPUs (AMD EPYC).", "r²SCAN+rVV10 relaxation in VASP, 6 runs (96 to 101 atoms): 387 to 2,186 s each on 16 vCPUs (AMD EPYC, Intel Xeon).", "r²SCAN response to a field in VASP, 4 runs (96 to 101 atoms): 1,468 to 3,303 s each on 16 vCPUs (AMD EPYC, Intel Xeon).", "r²SCAN+rVV10 force constants in VASP, 4 runs (96 to 101 atoms): 445 to 732 s each on 16 vCPUs (AMD EPYC, Intel Xeon).", "r²SCAN+rVV10 elastic constants in VASP, 6 runs (96 to 101 atoms): 848 to 1,422 s each on 16 vCPUs (AMD EPYC).", "HSE06 levels in VASP, 4 runs (96 to 101 atoms): 165 to 218 s each on 16 vCPUs (AMD EPYC).", "r²SCAN optical spectrum in VASP, 4 runs (96 to 101 atoms): 406 to 507 s each on 16 vCPUs (AMD EPYC)."]}